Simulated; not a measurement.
{"conductor": "HfN (rock salt)", "boundary": "Σ59 (553)[1-10] symmetric tilt boundary", "disorientation_deg": 46.0, "series": ["The resistance of grain boundaries in HfN (rock salt): symmetric tilt about [1-10]", "The resistance of the Σ59 (553)[1-10] symmetric tilt boundary in cubic conductors"], "method": "Landauer transmission at zero bias between two semi-infinite perfect crystals, from plane-wave PAW DFT in our DFT code, in r²SCAN, PBEsol, LAK (the meta-GGA of Lebeda, Aschebrock and Kümmel) and PBEsol+SOC (with spin–orbit coupling), all on one structure. The junction's potential comes from a slab of 187 atoms, with about 15 Å or more of each crystal, k-points that span 57 Å or more, Fermi–Dirac occupations at 300 K and no search for lower electronic states. Each crystal's potential comes from a bulk run of its own. The plane waves fade out smoothly around 510 eV in r²SCAN, 480 eV in PBEsol, 570 eV in LAK and 480 eV in PBEsol+SOC. The conductance per area, G, is averaged over the electrons' energies at 300 K, with the atoms at rest, and is summed over 355 inequivalent k-points in r²SCAN, which the program refined. With G₁ and G₂ the perfect crystals' ballistic conductances, the specific resistance is 1/G − (1/G₁ + 1/G₂)/2, a formula that takes the arriving electrons' directions to be randomised. 1 fΩ m² is 10⁻¹⁵ Ω m². In r²SCAN, PBEsol, LAK and PBEsol+SOC we left out the program's second self-consistent run, at 300 K and on refined k-points.", "structure_found_by": "The clean boundary is flat, ordered and at 0 K. 4,330 trials on interatomic potentials, ranked by the learned potential PET-MAD, proposed its forms, at the crystal's own composition. r²SCAN relaxed the best in a periodic bicrystal, whose boundaries are about 13 Å apart, and this is the lowest that ended soundly, or the simplest that ties with it. It was then set between two perfect crystals at r²SCAN's lattice, which were held at the offset of that bicrystal's grains, and r²SCAN relaxed the 26 Å between them again, in a slab with about 7 Å or more of each.", "tests": "On 15 ordered grain boundaries in 11 conductors, 25 Å of each crystal in the slab changed the resistance by at most 0.5%. Relaxing a region about 10 Å thicker around each of those boundaries changed its resistance by at most 2%. As a second code, SIESTA with TBtrans repeated 200 of our smaller ordered boundaries in PBEsol, on the same structures and by the same formula. Of those, 95 had a guest, and 183 were drawn at random. It gave no result on 2 more. Our DFT code's whole resistance differed from SIESTA's by a median 1.3%, and by at most 20%.", "lab_check": "We found no usable measurement of the resistance of a boundary or fault in such a compound. On elemental metals' clean boundaries this method missed its lab check, as in earlier studies, since real polycrystals resisted up to several times as much.", "doubts": ["Some of these results are doubtful; see the notes after them."], "results": {"r²SCAN": {"specific_resistance_fOhm_m2": 3.55, "conductance_per_fOhm_m2": 0.227, "perfect_crystal's_ballistic_conductance_per_fOhm_m2": 1.17, "percent_of_channels_reflected": 80.7, "program's_estimate_of_the_k_sum's_error_in_the_conductance_percent": 0.9}, "PBEsol": {"specific_resistance_fOhm_m2": 3.12, "conductance_per_fOhm_m2": 0.252, "perfect_crystal's_ballistic_conductance_per_fOhm_m2": 1.18, "percent_of_channels_reflected": 78.7, "program's_estimate_of_the_k_sum's_error_in_the_conductance_percent": 0.9}, "LAK": {"specific_resistance_fOhm_m2": 3.82, "conductance_per_fOhm_m2": 0.2136, "perfect_crystal's_ballistic_conductance_per_fOhm_m2": 1.17, "percent_of_channels_reflected": 81.7, "change_in_the_resistance_on_every_other_k_point_percent": -0.7}, "PBEsol+SOC": {"specific_resistance_fOhm_m2": 3.16, "conductance_per_fOhm_m2": 0.2485, "perfect_crystal's_ballistic_conductance_per_fOhm_m2": 1.16, "percent_of_channels_reflected": 78.5, "program's_estimate_of_the_k_sum's_error_in_the_conductance_percent": 0.9}}, "range_across_methods_as_percent_of_their_mean": 20.5, "resistivity_that_one_such_boundary_across_a_line_every_10_nm_would_add_uOhm_cm": {"r²SCAN": 35.5, "PBEsol": 31.2, "LAK": 38.2, "PBEsol+SOC": 31.6}, "copper_calculated_likewise": {"boundary": "Σ5 (210)[001] symmetric tilt boundary", "specific_resistance_fOhm_m2": {"r²SCAN": 0.142, "PBEsol": 0.14, "LAK": 0.146}, "this_boundary's_over_that": {"r²SCAN": 25, "PBEsol": 22, "LAK": 26}}, "the_boundary": {"about": "In r²SCAN, for the clean boundary in the periodic bicrystal. A bond joins unlike atoms within 2.83 Å. An atom is disturbed if its neighbours lie, as a root mean square, over a tenth of the shortest bond from their places in either grain. The grains are distorted even in their middles, so the bicrystal's two boundaries interact. ", "lattice_constants_A": [4.525, 4.525, 4.525], "energy_J_m2": 1.737, "excess_volume_A3_per_A2": 0.51, "repeat's_area_A2": 39.3, "the_boundary's_plane_is": "no mirror or glide plane", "disturbed_atoms_per_nm2": 63.6, "net_bonds_missing_per_nm2": 12.7, "shortest_distances_A": {"bicrystal": {"Hf–Hf": 2.93, "Hf–N": 2.11, "N–N": 2.69}, "bulk": {"Hf–Hf": 3.2, "Hf–N": 2.26, "N–N": 3.2}}}, "its_electrons": {"method": "r²SCAN", "percent_reflected_at_0.15_eV_below_the_Fermi_level_at_it_and_0.15_eV_above": [80, 81, 81]}, "structure": {"repeat_in_the_plane_A": [[3.1999, 0.0, 0.0], [1.5999, 12.2894, 0.0]], "lower_crystal": {"fills_the_heights_below_A": 0.696, "vectors_A": [[-3.1999, 0.0, 0.0], [1.5999, -12.2894, 0.0], [-1.5999, 2.7078, 0.5891]], "atoms_A": [["Hf", 1.6, 2.456, 6.735], ["N", 1.6, 1.623, 10.565]]}, "atoms_between_A": [["Hf", 3.2, 12.251, 0.842], ["N", 1.6, 7.454, 1.127], ["Hf", 3.2, 2.67, 1.43], ["N", 3.2, 10.179, 1.724], ["Hf", 1.6, 5.365, 2.002], ["N", 3.2, 0.586, 2.322], ["Hf", 3.2, 8.092, 2.591], ["N", 1.6, 3.281, 2.911], ["Hf", 1.6, 10.792, 3.208], ["N", 3.2, 5.984, 3.468], ["Hf", 1.6, 1.201, 3.809], ["N", 1.6, 8.689, 4.065], ["Hf", 3.2, 3.897, 4.386], ["N", 3.2, 11.447, 4.701], ["Hf", 1.6, 6.601, 4.926], ["N", 3.2, 1.828, 5.307], ["Hf", 3.2, 9.365, 5.506], ["N", 1.6, 4.535, 5.828], ["Hf", 1.6, 12.047, 6.216], ["N", 3.2, 7.234, 6.367], ["Hf", 1.6, 2.486, 6.801], ["N", 1.6, 9.965, 6.998], ["Hf", 3.2, 5.118, 7.307], ["Hf", 1.6, 7.858, 7.796], ["N", 1.6, 0.416, 7.703], ["N", 3.2, 3.06, 8.304], ["Hf", 3.2, 10.595, 8.529], ["N", 1.6, 5.794, 8.764], ["N", 3.2, 8.413, 9.174], ["Hf", 3.2, 0.964, 9.236], ["Hf", 1.6, 3.751, 9.728], ["N", 1.6, 11.274, 10.08], ["Hf", 3.2, 6.419, 10.229], ["Hf", 1.6, 9.104, 10.542], ["N", 1.6, 1.738, 10.625], ["N", 3.2, 4.41, 11.253], ["N", 1.6, 7.066, 11.554], ["Hf", 3.2, 11.347, 11.951], ["Hf", 3.2, 2.316, 12.212], ["N", 1.6, 9.792, 12.618], ["Hf", 3.2, 8.092, 12.806], ["Hf", 1.6, 5.187, 12.913], ["N", 3.2, 0.305, 12.924], ["N", 1.6, 2.884, 13.467], ["N", 1.6, 7.479, 14.205], ["Hf", 1.6, 0.649, 14.491], ["N", 3.2, 4.898, 14.593], ["Hf", 1.6, 9.832, 14.791], ["Hf", 3.2, 6.871, 15.498], ["Hf", 1.6, 3.778, 15.575], ["N", 1.6, 11.839, 15.802], ["N", 3.2, 9.077, 16.393], ["Hf", 3.2, 1.489, 16.923], ["N", 1.6, 6.319, 16.957], ["Hf", 3.2, 11.158, 17.231], ["N", 3.2, 3.611, 17.449], ["Hf", 1.6, 8.455, 17.839], ["Hf", 3.2, 5.606, 18.358], ["N", 1.6, 0.836, 18.289], ["N", 1.6, 10.488, 18.731], ["Hf", 1.6, 2.976, 19.007], ["N", 3.2, 7.736, 19.259], ["Hf", 3.2, 0.252, 19.682], ["N", 1.6, 5.075, 19.872], ["Hf", 3.2, 9.814, 20.216], ["N", 3.2, 2.343, 20.523], ["Hf", 1.6, 7.152, 20.759], ["N", 3.2, 11.918, 21.13], ["Hf", 3.2, 4.42, 21.334], ["N", 1.6, 9.211, 21.69], ["Hf", 1.6, 1.734, 22.01], ["N", 3.2, 6.495, 22.238], ["Hf", 1.6, 11.275, 22.585], ["N", 1.6, 3.815, 22.842], ["Hf", 3.2, 8.578, 23.139], ["N", 3.2, 1.077, 23.457], ["Hf", 1.6, 5.876, 23.73], ["N", 3.2, 10.662, 24.049], ["Hf", 3.2, 3.173, 24.337], ["N", 1.6, 7.958, 24.621], ["Hf", 1.6, 0.473, 24.934], ["N", 3.2, 5.259, 25.209], ["Hf", 1.6, 10.044, 25.518], ["N", 1.6, 2.557, 25.809], ["Hf", 3.2, 7.336, 26.098]], "upper_crystal": {"fills_the_heights_above_A": 26.242, "vectors_A": [[3.1999, 0.0, 0.0], [-1.5999, 12.2894, 0.0], [1.5999, -2.7078, 0.5891]], "atoms_A": [["Hf", 3.2, 9.834, 20.203], ["N", 3.2, 10.667, 24.033]]}}, "notes_on_the_results": {"doubts": ["Few or none of the search's random starts led straight to this form, so a lower one may well exist.", "The bicrystal in which it was searched was distorted even in its grains' middles, so thicker grains may have another form.", "In the transmission's longer slab r²SCAN leaves a force of 0.17 eV/Å on a relaxed atom."]}, "run_times": ["r²SCAN relaxation between two leads, in our DFT code (133 atoms): 30 s on one H100.", "r²SCAN transmission in our DFT code, in which at least one calculation stopped for want of memory (187 atoms): 712 s on 32 vCPUs (AMD EPYC).", "r²SCAN transmission in our DFT code (187 atoms): 149 s on one H100.", "PBEsol transmission in our DFT code, in which at least one calculation stopped for want of memory (187 atoms): 869 s on 32 vCPUs (AMD EPYC 9755).", "PBEsol transmission in our DFT code (187 atoms): 127 s on one H100.", "LAK transmission in our DFT code, in which at least one calculation stopped for want of memory: 930 s on 32 vCPUs (Intel Xeon).", "LAK transmission in our DFT code (187 atoms): 170 s on one H100.", "transmission in our DFT code, with no result as it ran out of memory: 186 s on one H100.", "PBEsol+SOC transmission in our DFT code, in which at least one calculation stopped for want of memory: 1,274 s on 32 vCPUs (Intel Xeon).", "PBEsol+SOC transmission in our DFT code (187 atoms): 937 s on one H100."]}